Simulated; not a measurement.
{"formula": "BiRhTe", "space_group": "P2_13", "property": "relaxed structure and formation energy", "method": {"name": "r²SCAN", "program": "our DFT code", "known_error": "On compounds other than oxides and halides in our tests, it missed measured formation enthalpies by 0.06 eV per atom and volumes by 1.6% on average. Its competing phases and elements may have used any of our builds. Put on one zero, their energies agreed within 0.13 meV per atom in nine of ten, but about one magnetic run in fifty ended in another state."}, "notes": ["A learned potential took the relaxation's first steps, and DFT finished it. No distortion of lower symmetry was looked for, except any that an order of spins or orbitals brings, so the crystal may be unstable against one.", "The values with spin–orbit coupling rest on a further run, with no atom moved. All the others leave it out. In our tests on four compounds of Pb, formation energies lay 0.12 eV per atom below measured enthalpies on average without the coupling, and 0.03 below with it.", "The hull is built from a list of measured and predicted phases of these elements, in the same method. Most of those were relaxed by a learned potential and then loosely by DFT, which in a few left the potential's cell as it was.", "In our tests the cohesive energies of 22 transition metals missed by 0.4 eV per atom on average, and a compound carries its elements' errors in proportion.", "Without spin–orbit coupling, which lowers free atoms of Tl, Pb, Bi and Po, the cohesive energy is too high.", "The formation energy is relative to rhombohedral Bi, fcc Rh and trigonal Te.", "Our list of phases has no other structure of this formula, so none was compared.", "The relaxed crystal is itself among the listed phases, one from the Materials Project.", "Its two gaps alone don't show whether spin–orbit coupling has inverted the bands.", "Without spin–orbit coupling, the gap in r²SCAN of a compound of Pb, Bi or Po can be far wider than the real one, as it is in PbTe and Bi₂Te₃."], "caution": "Some of these results are doubtful; see the notes after them.", "structure": {"cell": {"a": 6.567}, "sites": [["Bi", "4a", 0.1188, 0.1188, 0.1188], ["Rh", "4a", 0.7561, 0.7561, 0.7561], ["Te", "4a", 0.3767, 0.3767, 0.3767]], "relaxed_in": "r²SCAN", "before_relaxation": {"source": "a calculated one from the Materials Project", "space_group": "P2_13", "cell": {"a": 6.567}, "sites": [["Bi", "4a", 0.119, 0.119, 0.119], ["Rh", "4a", 0.7561, 0.7561, 0.7561], ["Te", "4a", 0.377, 0.377, 0.377]]}}, "values": {"formation_energy_eV_per_atom": -0.419, "energy_above_hull_meV_per_atom": 0, "cohesive_energy_eV_per_atom": 3.75, "band_gap_eV": 0.25, "gap_is_direct": false, "least_direct_gap_eV": 0.5, "density_g_per_cm3": 10.31, "volume_Å3_per_atom": 23.61, "magnetic_order": "none", "formation_energy_with_spin_orbit_eV_per_atom": -0.379, "band_gap_with_spin_orbit_eV": 0.16, "least_direct_gap_with_spin_orbit_eV": 0.42, "dimensions_of_bonding": 3, "is_polar": false, "nearest_neighbours_Å": {"Rh–Te": 2.68, "Bi–Rh": 2.75}, "neighbours": {"Bi": "3 Rh at 2.75 Å and 7 Te (1 at 2.93, 3 at 3.62 and 3 at 3.68 Å)", "Rh": "3 Te at 2.68 Å and 3 Bi at 2.75 Å", "Te": "3 Rh at 2.68 Å and 7 Bi (1 at 2.93, 3 at 3.62 and 3 at 3.68 Å)"}, "lowest_mixture_of_other_formulas": [{"formula": "BiRh3Te5", "space_group": "P2/m", "share_of_atoms": 0.6, "formation_energy_eV_per_atom": -0.431, "structure_is_by_analogy": true}, {"formula": "RhBi2", "space_group": "P2_1/c", "share_of_atoms": 0.4, "formation_energy_eV_per_atom": -0.22, "structure_is_from": "the Materials Project"}], "energy_above_that_mixture_meV_per_atom": -73}, "measured": ["Measured on RhBiTe (pyrite type): density 10.61 g/cm³ (298 K, X-ray density)."], "repeats": [{"of": "relaxation and ground state", "report": ["VASP relaxed BiRhTe again in r²SCAN, from our DFT code's structure but with its own starting spins, with VASP's own PAW files and energies of the elements. Our DFT code's values are in brackets.", "It has space group P2_13, with a = 6.567 Å (6.567 Å), and no atom shifted by more than 0.005 Å within the cell.", "Formation energy: −0.420 eV per atom (−0.419).", "Volume: 23.60 Å³ per atom (23.61).", "Gap: 0.25 eV (0.25)."], "run_times": {"this_calculation": ["The learned potential PET-OMat, finite-difference Hessian to precondition DFT's relaxation (12 atoms): 13 s on 4 vCPUs (AMD EPYC)."]}}], "notes_on_the_results": {"notes": ["With a gap as narrow as this crystal's, r²SCAN can put the wrong valley lowest, as it does in Ge.", "Through its 7 Te, Bi shares faces with 6 Bi and 1 Rh, edges with 6 Bi and 6 Rh, and corners with 12 Bi and 6 Rh. Through its 3 Te, Rh shares a face with 1 Bi, edges with 6 Bi, and corners with 6 Bi and 6 Rh (Rh–Te–Rh 117°).", "No moments survive from a start with parallel spins.", "The band gap is indirect, from a point near k = (0.36, 0.31, 0.03) to a point near k = (0.06, 0, 0). The least direct gap lies at a point near k = (0.22, 0, 0.06). Here k is in the reciprocal axes of the conventional cell."]}, "run_times": {"relaxation_and_ground_state": ["Our DFT code, r²SCAN single point, 5 runs (12 atoms): from 5 s (54 k-points, light settings) to 10 s (32 k-points, spin-polarised) on 4 vCPUs, summing to 39 s.", "Our DFT code, r²SCAN relaxation (12 atoms, 5×5×5 k-mesh, 5 steps): 13 s on 16 vCPUs (AMD EPYC).", "Our DFT code, r²SCAN single point with band energies, 2 runs (12 atoms, 5×5×5 k-mesh): 6 s (bands at 21 k-points) and 7 s (bands at 36 k-points) on 16 vCPUs (AMD EPYC).", "Our DFT code, r²SCAN single point with band energies, 2 runs (12 atoms, 5×5×5 k-mesh): 12 s (bands at 10 k-points) and 13 s (bands at 22 k-points) on 4 vCPUs (Intel Xeon 6975P-C).", "Our DFT code, r²SCAN+SOC single point with band energies (12 atoms, 54 k-points, bands at 13 k-points): 54 s on 4 vCPUs (Intel Xeon Platinum 8488C).", "Our DFT code, r²SCAN+SOC single point with band energies (12 atoms, 54 k-points, with a search for the band edges over many further k-points): 21 s on 16 vCPUs (AMD EPYC).", "Together these used 20 vCPU-minutes."]}}